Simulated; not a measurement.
{"formula": "La3Au8Ga3", "space_group": "C2/m", "property": "Bader charges", "method": {"name": "r²SCAN, with Bader's analysis of the density", "program": "our DFT code", "known_error": "In our tests on over 100 crystals, our DFT code's and VASP's mean charges of an element differed by 0.01 e in the median, and by about 0.3 e at most, in perchlorates, where our DFT code's match a calculation with all the electrons."}, "notes": ["Sites are numbered by element in the order of the structure's list, and are given only where an element's atoms differ by 0.05 e or more.", "A Bader charge is not an oxidation state: in a salt it's usually smaller, and in an alloy it also counts how the atoms share the space.", "Our own script averages the atoms' charges, and gives any maximum of the density on a bond between two like atoms of a non-metal or metalloid to those atoms.", "Electrons between the atoms, as in an electride, count as an atom's unless the density has a maximum there.", "The values leave out spin–orbit coupling."], "values": {"mean_charges_e": {"La": 1.69, "Au": -0.79, "Ga": 0.42}, "charges_of_unlike_sites_e": {"Au1": -0.74, "Au2": -0.99, "Au3": -0.84, "Au4": -0.6, "Ga1": 0.53, "Ga2": 0.37}, "mean_basin_volumes_Å3": {"La": 21.1, "Au": 23.6, "Ga": 14.8}}, "structure": {"cell": {"a": 16.555, "b": 4.644, "c": 9.136, "beta": 122.53}, "sites": [["La", "2a", 0, 0, 0], ["La", "4i", 0.2955, 0, 0.2774], ["Au", "4i", 0.1254, 0, 0.8372], ["Au", "4i", 0.1409, 0, 0.4263], ["Au", "4i", 0.3521, 0, 0.9698], ["Au", "4i", 0.4916, 0, 0.6692], ["Ga", "2c", 0, 0, 0.5], ["Ga", "4i", 0.3318, 0, 0.6738]], "relaxed_in": "r²SCAN", "starting_structure": "a calculated one from the Alexandria database"}, "ground_state": {"method": "r²SCAN", "program": "our DFT code", "energy_above_hull_meV_per_atom": 23, "magnetic_order": "none"}, "run_times": {"this_property": ["Our DFT code, r²SCAN single point with Bader charges (14 atoms, 324 k-points): 33 s on 16 vCPUs (AMD EPYC)."]}}